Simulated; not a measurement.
{"material": "amorphous SiO₂/largely crystalline HfO₂ with an oxide layer of 75% Ge and 25% Sc", "family": "dipole layers between amorphous silica and largely crystalline hafnia", "design": {"dopant": "Ge", "codopant": "Sc", "share": 25}, "added_cations_1e14_per_cm2": {"Ge": 5.44, "Sc": 1.81}, "method": "Learned potentials made this structure. NEP89 quenched the two films, and PET-MAD relaxed them, and then, with every mass set to 25 u, melted the middle of the stack at 5000 K, held it at 3200 K for 4.5 ps, cooled it to 1400 K in 9 ps and then to 100 K, and relaxed it. r²SCAN at 500 eV (PAW, Γ point, dipole correction) then relaxed it for up to 12 steps, towards 0.12 eV/Å. Atoms tagged 0 stayed where the potentials put them, and those tagged 2 moved as one body. The undoped stacks' and crystalline oxides' values were calculated beforehand in the DFT code, with the same PAW files. A threshold shift is the vacuum step of a blank, which is the same stack with a layer of HfO₂, less this stack's.", "check_against_measurements": "This method missed its check: for six elements, differences between mean shifts were 0.32 V off, where 0.25 was allowed and predicting no change gives 0.44. That supports a large change's direction, and not its size. The other quantities are unchecked. No measured shift was compared for Ge. Measured with Sc alone, in other stacks: −0.05 V for a whole film of its oxide, with fixed charge taken out (Adachi et al., ECS Transactions 11(4), 157, 2007).", "limits": "There is no silicon channel, gate metal or fixed charge, and the layer was put at the interface by hand. The potentials have no explicit long-range electrostatics. PET-MAD's energies favour large dipoles more than r²SCAN's do, so it probably exaggerates differences between layers. The slab's free faces can set its gap. The melt's height is fixed by an assumed volume for each oxide, which the added thickness mostly repeats.", "note": "This is one small glass. Its step scatters from glass to glass by 0.6 to 1.2 V, depending on the layer, so only the mean of many is a prediction. A state's shares are as the DFT code divides it among the atoms, and another division would give other shares.", "zero_of_the_shifts": "The blank only adds HfO₂ to HfO₂, which should shift nothing, yet its vacuum step lies 0.26 ± 0.05 V from that of the stack with no layer, for an unknown cause. So the zero of these shifts is unsure by about that much, and those from the blank were mostly more negative than the measured ones. This layer's mean shift is negative from the blank and positive from the stack with no layer, so the calculation doesn't show which way it moves a threshold.", "threshold_shift_of_all_cells_V": {"mean": -0.176, "standard_error": 0.079, "cells": 125, "mean_from_the_stack_with_no_layer": 0.093}, "r2SCAN": {"vacuum_step_hafnia_less_silica_eV": -2.007, "slab_gap_eV": 4.005, "highest_filled_state_shares": {"O": 0.94, "Si": 0.0, "Hf": 0.05, "Ge": 0.01, "Sc": 0.0}, "lowest_empty_state_shares": {"O": 0.56, "Si": 0.0, "Hf": 0.21, "Ge": 0.21, "Sc": 0.02}, "threshold_shift_V": 0.178, "largest_force_left_eV_per_angstrom": 0.048, "dopants": {"Ge": {"effective_coordination_number": 4.16, "oxygen_bond_angstrom": 1.774, "share_of_its_oxygens_on_Si": 0.17, "share_of_its_oxygens_on_Hf": 0.7}, "Sc": {"effective_coordination_number": 4.82, "oxygen_bond_angstrom": 2.061, "share_of_its_oxygens_on_Si": 0.22, "share_of_its_oxygens_on_Hf": 0.78}}, "Si_O_Si_bridges": 44, "oxygens_on_one_Si": 8, "O_O_bonds": 0}, "structure_from_the_learned_potentials": {"cell_angstrom": [10.5, 10.5, 29.0], "elements": "O O Si O O Si O O O O Si Si O Si O O Si Si Si O Si O O O Si Si O O O O Si Si O O O O Si O O O O O Si O Si Si O Si O O O O Si O O O O O O O O Si O Si Si Si O O Si O O O O O Hf O O O O O O Hf Hf Hf Hf O Hf Hf O O O O O O O Hf O Hf O O O O O O Hf O Hf Hf O O Hf O Hf O O O O O Hf Hf Hf O O Hf O O O Hf O O O Hf Hf O O Hf O O O O Hf Hf O O O O O Ge Ge Ge O Ge Ge O O O O O O O Ge Sc O O Sc O O", "tags": "10011100110111100111001010010100011010000001010000110001011001111111010121122121211112211111222221211221122211222122111111112222111221221211222211111111111111111111111", "positions_angstrom": [[0.34, 5.212, 11.482], [4.109, 6.675, 7.404], [1.584, 4.051, 7.927], [0.885, 10.188, 12.754], [6.967, 5.098, 11.206], [1.208, 3.924, 10.972], [2.352, 7.379, 5.651], [8.678, 5.124, 7.544], [4.474, 1.547, 10.414], [8.732, 3.525, 9.627], [1.629, 8.667, 6.372], [0.879, 6.185, 12.668], [2.266, 2.408, 18.507], [1.698, 8.972, 9.541], [6.97, 6.008, 19.797], [1.655, 8.47, 7.998], [7.398, 9.168, 8.46], [4.436, 9.656, 13.541], [7.983, 10.392, 11.186], [5.718, 2.836, 12.426], [3.836, 0.393, 6.229], [2.869, 3.189, 7.459], [3.965, 8.653, 12.386], [0.127, 3.354, 7.763], [3.399, 4.791, 12.446], [7.943, 5.652, 6.18], [7.91, 9.407, 5.36], [0.308, 8.996, 10.369], [6.96, 10.434, 7.54], [2.728, 7.914, 10.236], [5.672, 6.67, 7.824], [6.789, 10.482, 5.919], [5.194, 10.15, 5.679], [2.304, 10.492, 9.646], [4.305, 0.684, 12.962], [5.534, 3.272, 6.586], [10.483, 9.12, 11.981], [0.074, 8.82, 5.884], [6.182, 8.06, 8.52], [6.534, 6.389, 6.493], [7.602, 4.289, 5.308], [2.514, 9.981, 5.977], [3.943, 3.288, 6.23], [4.692, 9.585, 9.977], [9.007, 8.393, 6.086], [4.186, 8.294, 10.832], [3.984, 0.674, 7.835], [2.973, 6.073, 6.398], [8.116, 2.613, 7.211], [3.692, 1.853, 5.475], [0.285, 2.617, 10.975], [1.792, 4.27, 9.517], [9.042, 3.619, 8.059], [3.614, 4.779, 5.576], [7.008, 1.477, 5.275], [5.294, 7.147, 10.727], [8.846, 6.849, 5.533], [2.378, 3.596, 12.039], [8.524, 3.104, 12.278], [8.65, 8.45, 7.684], [5.913, 5.393, 8.792], [3.87, 0.381, 9.43], [8.807, 1.104, 10.542], [9.185, 2.615, 10.884], [5.271, 1.404, 11.85], [5.643, 5.593, 10.439], [0.22, 7.639, 12.612], [4.398, 4.849, 11.169], [7.038, 2.917, 6.045], [7.701, 9.402, 9.977], [1.665, 5.462, 7.149], [6.601, 0.472, 11.765], [0.558, 6.016, 23.719], [6.772, 7.602, 17.678], [2.993, 4.145, 19.468], [8.199, 7.757, 21.71], [5.478, 0.761, 21.905], [5.594, 0.818, 18.956], [8.243, 2.505, 23.664], [9.876, 4.454, 18.204], [0.553, 2.516, 23.724], [2.638, 8.656, 16.608], [8.021, 7.783, 19.663], [10.458, 4.942, 15.841], [2.945, 7.672, 19.658], [0.551, 9.518, 23.725], [6.951, 4.256, 23.292], [5.566, 5.939, 18.299], [8.283, 0.576, 14.954], [3.576, 10.261, 17.632], [3.936, 4.531, 13.944], [4.195, 5.957, 20.021], [8.199, 4.254, 21.706], [8.243, 9.502, 23.67], [5.478, 4.261, 21.902], [1.701, 7.767, 23.296], [0.228, 0.764, 21.908], [7.833, 0.738, 19.572], [2.948, 7.772, 21.709], [1.582, 8.548, 18.525], [9.394, 9.558, 20.0], [8.198, 0.753, 21.712], [5.478, 7.764, 21.904], [4.222, 7.704, 18.037], [3.64, 0.9, 19.351], [0.226, 7.766, 21.909], [4.363, 2.512, 22.191], [6.949, 7.757, 23.295], [9.242, 7.836, 17.945], [6.771, 9.313, 19.73], [1.699, 0.766, 23.299], [8.248, 6.001, 23.665], [9.614, 2.511, 22.193], [3.951, 9.452, 20.073], [5.802, 2.51, 23.719], [2.994, 9.518, 23.669], [2.906, 6.878, 15.759], [7.234, 2.952, 15.692], [8.236, 4.093, 19.36], [3.525, 5.088, 15.786], [8.575, 1.742, 16.567], [0.072, 1.209, 17.576], [1.776, 4.12, 16.493], [5.497, 9.454, 18.092], [2.949, 4.264, 21.706], [2.999, 6.016, 23.66], [2.996, 2.519, 23.668], [9.616, 6.01, 22.193], [6.077, 9.981, 16.349], [8.478, 5.768, 15.976], [0.543, 6.471, 17.007], [9.612, 9.513, 22.196], [6.948, 0.756, 23.296], [9.549, 6.212, 20.015], [5.805, 6.01, 23.716], [4.366, 6.013, 22.187], [9.129, 2.421, 20.183], [0.228, 4.261, 21.908], [10.106, 2.956, 15.918], [2.09, 1.646, 15.543], [1.704, 4.264, 23.294], [4.362, 9.514, 22.194], [5.801, 9.509, 23.722], [2.949, 0.77, 21.712], [5.504, 5.646, 16.08], [3.359, 9.537, 14.783], [8.406, 10.493, 17.773], [0.159, 6.0, 18.638], [8.19, 7.403, 16.589], [7.04, 3.984, 12.559], [1.711, 5.848, 19.465], [7.16, 9.782, 15.006], [1.266, 2.355, 16.871], [8.906, 9.54, 12.206], [4.225, 2.7, 20.116], [7.674, 2.384, 18.336], [0.923, 9.47, 16.096], [8.206, 8.36, 15.187], [2.506, 6.168, 12.54], [7.02, 4.963, 13.973], [6.953, 4.639, 15.753], [1.576, 0.099, 14.507], [7.032, 4.692, 17.736], [0.476, 5.516, 14.096], [10.332, 9.728, 18.006], [5.988, 9.293, 13.824], [4.026, 4.615, 17.846]]}, "structure_after_r2SCAN": {"cell_angstrom": [10.5, 10.5, 29.0], "elements": "O O Si O O Si O O O O Si Si O Si O O Si Si Si O Si O O O Si Si O O O O Si Si O O O O Si O O O O O Si O Si Si O Si O O O O Si O O O O O O O O Si O Si Si Si O O Si O O O O O Hf O O O O O O Hf Hf Hf Hf O Hf Hf O O O O O O O Hf O Hf O O O O O O Hf O Hf Hf O O Hf O Hf O O O O O Hf Hf Hf O O Hf O O O Hf O O O Hf Hf O O Hf O O O O Hf Hf O O O O O Ge Ge Ge O Ge Ge O O O O O O O Ge Sc O O Sc O O", "tags": "10011100110111100111001010010100011010000001010000110001011001111111010121122121211112211111222221211221122211222122111111112222111221221211222211111111111111111111111", "positions_angstrom": [[0.41, 5.258, 11.484], [4.109, 6.675, 7.404], [1.584, 4.051, 7.927], [0.986, 10.197, 12.763], [7.028, 5.137, 11.201], [1.267, 3.963, 10.972], [2.352, 7.379, 5.651], [8.678, 5.124, 7.544], [4.523, 1.576, 10.396], [8.749, 3.511, 9.628], [1.629, 8.667, 6.372], [0.991, 6.224, 12.653], [2.601, 2.418, 18.466], [1.743, 8.982, 9.537], [7.334, 6.029, 19.759], [1.655, 8.47, 7.998], [7.398, 9.168, 8.46], [4.666, 9.671, 13.5], [8.079, 10.401, 11.148], [5.799, 2.877, 12.4], [3.836, 0.393, 6.229], [2.869, 3.189, 7.459], [4.115, 8.671, 12.384], [0.127, 3.354, 7.763], [3.486, 4.824, 12.418], [7.943, 5.652, 6.18], [7.91, 9.407, 5.36], [0.366, 8.998, 10.389], [6.96, 10.434, 7.54], [2.791, 7.946, 10.24], [5.672, 6.67, 7.824], [6.789, 10.482, 5.919], [5.194, 10.15, 5.679], [2.347, 10.499, 9.662], [4.456, 0.694, 12.944], [5.534, 3.272, 6.586], [10.562, 9.14, 11.997], [0.074, 8.82, 5.884], [6.182, 8.06, 8.52], [6.534, 6.389, 6.493], [7.602, 4.289, 5.308], [2.514, 9.981, 5.977], [3.943, 3.288, 6.23], [4.751, 9.615, 9.973], [9.007, 8.393, 6.086], [4.258, 8.314, 10.818], [3.984, 0.674, 7.835], [2.973, 6.073, 6.398], [8.116, 2.613, 7.211], [3.692, 1.853, 5.475], [0.359, 2.65, 10.965], [1.824, 4.297, 9.508], [9.042, 3.619, 8.059], [3.614, 4.779, 5.576], [7.008, 1.477, 5.275], [5.348, 7.151, 10.727], [8.846, 6.849, 5.533], [2.432, 3.646, 12.053], [8.593, 3.066, 12.244], [8.65, 8.45, 7.684], [5.913, 5.393, 8.792], [3.908, 0.398, 9.429], [8.95, 1.071, 10.49], [9.265, 2.595, 10.852], [5.369, 1.448, 11.805], [5.697, 5.603, 10.427], [0.308, 7.668, 12.643], [4.456, 4.839, 11.125], [7.038, 2.917, 6.045], [7.745, 9.389, 9.972], [1.665, 5.462, 7.149], [6.712, 0.547, 11.688], [0.925, 6.041, 23.676], [7.094, 7.609, 17.637], [3.326, 4.149, 19.427], [8.565, 7.782, 21.668], [5.844, 0.787, 21.863], [5.955, 0.831, 18.895], [8.609, 2.53, 23.622], [10.218, 4.502, 18.17], [0.919, 2.541, 23.681], [2.952, 8.662, 16.568], [8.372, 7.801, 19.617], [10.763, 4.938, 15.842], [3.298, 7.692, 19.615], [0.918, 9.544, 23.683], [7.317, 4.282, 23.249], [5.902, 5.941, 18.271], [8.586, 0.549, 14.9], [3.919, 10.258, 17.598], [4.096, 4.577, 13.89], [4.549, 5.976, 19.99], [8.565, 4.28, 21.664], [8.609, 9.527, 23.628], [5.844, 4.287, 21.859], [2.067, 7.792, 23.254], [0.594, 0.789, 21.865], [8.209, 0.738, 19.524], [3.315, 7.798, 21.667], [1.905, 8.562, 18.51], [9.743, 9.574, 19.953], [8.565, 0.779, 21.669], [5.844, 7.79, 21.861], [4.556, 7.715, 17.998], [4.013, 0.916, 19.293], [0.592, 7.792, 21.867], [4.729, 2.538, 22.148], [7.315, 7.782, 23.252], [9.566, 7.833, 17.865], [7.119, 9.322, 19.685], [2.065, 0.792, 23.257], [8.614, 6.026, 23.622], [9.98, 2.536, 22.151], [4.309, 9.474, 20.032], [6.168, 2.535, 23.676], [3.36, 9.543, 23.627], [3.252, 6.891, 15.737], [7.548, 2.946, 15.667], [8.589, 4.104, 19.311], [3.841, 5.101, 15.759], [8.888, 1.724, 16.506], [0.395, 1.203, 17.56], [2.104, 4.119, 16.455], [5.846, 9.464, 18.037], [3.316, 4.29, 21.663], [3.366, 6.042, 23.618], [3.363, 2.545, 23.625], [9.982, 6.036, 22.15], [6.388, 9.97, 16.275], [8.776, 5.762, 15.948], [0.909, 6.484, 16.955], [9.978, 9.539, 22.154], [7.314, 0.782, 23.254], [9.926, 6.275, 19.98], [6.172, 6.036, 23.673], [4.732, 6.039, 22.145], [9.502, 2.45, 20.14], [0.594, 4.287, 21.865], [10.416, 2.953, 15.906], [2.372, 1.618, 15.51], [2.07, 4.289, 23.252], [4.728, 9.539, 22.152], [6.167, 9.535, 23.68], [3.315, 0.796, 21.67], [5.819, 5.647, 16.065], [3.634, 9.543, 14.775], [8.724, 10.473, 17.714], [0.514, 6.053, 18.591], [8.485, 7.411, 16.526], [7.146, 3.998, 12.52], [2.065, 5.868, 19.418], [7.442, 9.772, 14.906], [1.581, 2.355, 16.842], [8.983, 9.57, 12.207], [4.568, 2.72, 20.075], [8.052, 2.376, 18.296], [1.226, 9.464, 16.057], [8.446, 8.324, 15.096], [2.615, 6.214, 12.495], [7.229, 4.952, 13.947], [7.257, 4.634, 15.716], [1.845, 0.093, 14.451], [7.346, 4.666, 17.717], [0.676, 5.533, 14.089], [10.671, 9.721, 17.934], [6.23, 9.331, 13.738], [4.349, 4.63, 17.822]]}, "run_times": ["melt and quench of 2 cells with the learned potential PET-MAD, 64 runs (167 atoms): 2,068 to 11,118 s each on 4 vCPUs (AMD EPYC, Intel Xeon).", "r²SCAN relaxation, 128 runs (167 atoms): 99 to 1,210 s each on 16 vCPUs (AMD EPYC, Intel Xeon).", "HSE06 single point, 4 runs (167 atoms): 429 to 736 s each on 16 vCPUs (AMD EPYC)."]}